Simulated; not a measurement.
{"formula": "Rh3IrGe4", "space_group": "Pm", "property": "surface energy and work function", "of": {"face": "(1 0 -1)", "terminations": ["Ge, with Ge at 0.57 Å and 2 Rh at 0.72 Å beneath it as cut", "Ge, with Ge at 0.59 Å and RhIr at 0.73 Å beneath it as cut"]}, "method": {"name": "r²SCAN on a slab", "program": "dft", "known_error": "In our r²SCAN tests, work functions were 0.2 eV too low on average and up to 0.7 (37 faces of 16 crystals), and five elements' mean surface energies within 21% of measurement; compounds' are untested."}, "notes": ["The surface stress is rough: in our test on one face of a metal, it went from 0.8 to 1.9 N/m with the mesh and the thickness.", "The cut breaks 13.9 Rh–Ge (2.48 to 2.57 Å), 7.0 Ir–Ge (2.49 Å), 3.5 Rh–Ir (2.88 Å) and 3.5 Rh–Rh (2.88 Å) bonds per nm², for the two new faces together.", "The slab's two sides differ, so its energy and stress are their means, and any pair of numbers is in the order of the terminations.", "The slab is bare and stoichiometric. A learned potential (PET-OMat) chose its cut and starting positions, from which r²SCAN relaxed it, with its middle held. A reconstruction may have been missed, and no other thickness was tried.", "The values leave out spin–orbit coupling."], "values": {"mean_surface_energy_J_per_m2": 1.61, "work_function_eV": [4.84, 4.95], "mean_tensile_surface_stress_averaged_over_directions_N_per_m": 2.3, "outer_atoms_move_out_from_slab_middle_A": [{"Ge": -0.11}, {"Ge": -0.12}]}, "structure": {"cell": {"a": 5.644, "b": 3.379, "c": 6.386, "beta": 90.12}, "sites": [["Rh", "1a", 0, 0, 0], ["Rh", "1a", 0.5004, 0, 0.09], ["Rh", "1b", 0.0086, 0.5, 0.5899], ["Ir", "1b", 0.5091, 0.5, 0.5002], ["Ge", "1a", 0.3123, 0, 0.7279], ["Ge", "1a", 0.8116, 0, 0.3628], ["Ge", "1b", 0.1984, 0.5, 0.2251], ["Ge", "1b", 0.6969, 0.5, 0.8642]], "relaxed_in": "r²SCAN", "starting_structure": "a calculated one from the Open Quantum Materials Database", "slab": {"atoms": 24, "thickness_A": 12.7, "surface_cell": {"a": 3.38, "b": 8.51, "gamma": 90.0}}}, "ground_state": {"method": "r²SCAN", "program": "dft", "energy_above_hull_meV_per_atom": 0, "magnetic_order": "none"}, "run_times": {"this_property": ["The learned potential PET-OMat, first guess at the structure, which DFT may not use (8 atoms): 37 s on 4 vCPUs (AMD EPYC).", "The learned potential PET-OMat, screening and relaxations of candidate slabs, 3 runs (at most 112 atoms): from 59 s (1 face) to 2.7 min (14 faces) on 16 vCPUs, summing to 4.8 min.", "r²SCAN relaxation in a fixed cell, 4 runs (cell with vacuum): from 17 s (16 atoms, 77 k-points, 6 steps) to 62 s (32 atoms, 35 k-points, 5 steps) on 16 vCPUs (AMD EPYC), summing to 2.1 min.", "r²SCAN single point, 7 runs: from 24 s (16 atoms, 160 k-points, cell with vacuum) to 60 s (24 atoms, 112 k-points, cell with vacuum) on 16 vCPUs, summing to 5.5 min.", "Together these used 3.3 vCPU-hours.", "These runs were for 4 cuts of its faces together."]}}